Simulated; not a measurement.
{"property": "migration barrier of a dopant or an impurity", "host": "Nb", "host_structure": "bcc", "guest": "Au", "defect": "Au on a site of Nb, paired with a vacancy of Nb", "definition": "The highest point of the lowest path that was found on which the guest can travel without end in at least one direction, counted from the defect's lowest form (a form is a relaxed local minimum). As for diffusion in equilibrium, the path needn't pass through that form, though a guest that starts there has to get out of it first. Only paths on which the vacancy stays within 4.7 Å of the guest's site count, so the path has any way that the vacancy needs round the guest as well as their exchange. It leaves out the energy to form the vacancy.", "method": "Plane-wave PAW DFT in our DFT code, on the host's r²SCAN lattice, with the supercell fixed and all atoms free. Forms were relaxed from many starts and joined by climbing-image elastic bands, in r²SCAN at 420 eV, in 128 sites with 2×2×2 k-points. In all it took 8 relaxations and 9 bands in r²SCAN. r²SCAN's barrier is from single points on the deciding structures, at 520 eV with 4×4×4 k-points. It has no spin polarisation. There is no zero-point, thermal, spin–orbit or added dispersion term.", "known_errors": "r²SCAN missed 10 measured activation energies of solutes in Cu and Al by 0.23 eV on average (at worst 0.56 too low). No other host was checked. The search can miss a lower form or path. A second one, with other random starts and twice the effort, moved 3 of 97 barriers by over 0.1 eV. VASP, on the same structures, came within 0.02 eV of 18 r²SCAN barriers of closed-shell defects in hosts with a gap, on average, and 0.11 at worst.", "migration_barrier_eV": {"r2SCAN": 1.09}, "r2SCAN_barrier_is_for_travel": "in all three dimensions", "highest_hop_in_which_the_guest_moves": {"top_over_the_lowest_form_eV": {"r2SCAN": 1.09}, "top_over_its_own_lower_end_in_r2SCAN_as_relaxed_eV": 0.95}, "diffusion_by_thermal_vacancies": {"about": "The activation energy is the formation energy, less the binding (positive if they attract), plus the migration barrier, all in r²SCAN.", "r2SCAN_vacancy_formation_eV": 2.82, "r2SCAN_binding_of_the_lowest_pair_eV": 0.26, "r2SCAN_activation_energy_eV": 3.65}, "directions": {"about": "These are r²SCAN's as relaxed, and those by extent count from form A. Directions and planes are in the conventional cell, and stand for their equivalents, which together may span more dimensions than one path does. All but the lowest had a lighter search, and so are upper bounds.", "r2SCAN_barriers_by_extent_of_travel_eV": {"in all three dimensions": 1.12}}, "path": {"about": "Structures and energies here are r²SCAN's as relaxed, before the final single points, and energies count from form A. A letter stands for all of a form's copies by symmetry, and a hop may be taken either way. Up to five of the lowest forms are listed, with those on the path. Other atoms than those named may lie well off their sites.", "forms": {"A": {"r2SCAN_energy_eV": 0.0, "is": "Au on a site of Nb, with a site of Nb empty 3.3 Å from its own. Nearest to the guest are 8 Nb at 2.88 to 2.89 Å and 5 Nb at 3.23 to 3.25 Å."}, "B": {"r2SCAN_energy_eV": 0.18, "is": "Au on a site of Nb, with a site of Nb empty 2.9 Å from its own. Nearest to the guest are 7 Nb at 2.88 to 2.90 Å and 6 Nb at 3.18 to 3.30 Å."}, "C": {"r2SCAN_energy_eV": 0.32, "is": "Au on a site of Nb, with a site of Nb empty 4.7 Å from its own. Nearest to the guest are 8 Nb at 2.88 to 2.95 Å and 6 Nb at 3.27 to 3.32 Å."}}, "hops": [{"hop": 1, "between": ["B", "A"], "largest_moves": "Nb by 2.5 Å", "r2SCAN_energies_along_it_eV": [0.18, 0.22, 0.48, 0.65, 0.44, 0.06, 0.0]}, {"hop": 2, "between": ["B", "B"], "largest_moves": "Au by 2.8 Å", "r2SCAN_energies_along_it_eV": [0.18, 0.24, 0.72, 1.12, 0.94, 0.48, 0.21, 0.18], "is_the_highest": true}], "a_sequence_of_hops_that_repeats": [1, 2, 1], "at_the_highest_saddle": "Nearest to the guest are 6 Nb at 2.85 Å and at least 6 Nb at 3.44 to 3.45 Å."}, "r2SCAN_as_relaxed_by_sites_in_the_supercell_eV": {"128": 1.12}, "structures": {"about": "The cells are the host's r²SCAN ones. The atoms are those within 4.5 Å of the guest, in Å from it, as r²SCAN relaxed them. The saddle needn't lie beside the lowest form.", "space_group": "Im-3m (229)", "conventional_cell_ang": [[3.303, 0.0, 0.0], [0.0, 3.303, 0.0], [0.0, 0.0, 3.303]], "supercell_ang": [[0.0, 13.213, 0.0], [13.213, 0.0, 0.0], [0.0, 0.0, -13.213]], "lowest_form": ["Au 0.00 0.00 0.00", "Nb -1.62 1.69 1.68", "Nb -1.62 -1.68 1.68", "Nb -1.62 -1.68 -1.68", "Nb -1.62 1.68 -1.68", "Nb 1.80 -1.59 1.59", "Nb 1.79 -1.60 -1.60", "Nb 1.80 1.59 -1.60", "Nb 1.80 1.60 1.59", "Nb -3.23 0.00 0.00", "Nb 0.06 -3.25 0.00", "Nb 0.06 3.25 0.00", "Nb 0.06 0.00 3.25", "Nb 0.06 0.00 -3.25"], "highest_saddle": ["Au 0.00 0.00 0.00", "Nb -0.83 2.60 0.83", "Nb 2.60 -0.83 0.83", "Nb -0.83 -0.83 -2.60", "Nb 0.83 -2.60 -0.83", "Nb 0.83 0.83 2.60", "Nb -2.60 0.83 -0.83", "Nb -0.87 2.36 -2.36", "Nb -2.36 0.87 2.36", "Nb -2.36 -2.36 -0.87", "Nb 2.36 -0.87 -2.36", "Nb 0.87 -2.36 2.36", "Nb 2.36 2.36 0.87", "Nb -2.31 -2.31 2.31", "Nb 2.31 2.31 -2.31", "Nb -0.74 -0.75 4.14", "Nb -0.74 -4.14 0.75", "Nb 4.14 0.75 -0.75", "Nb -4.14 -0.74 0.74", "Nb 0.75 0.74 -4.14", "Nb 0.75 4.14 -0.74"]}, "warnings_in_any_run_including_those_set_aside": {"cutoff_below_recommended": "The cutoff of 420 eV is below the recommended 500 eV."}, "run_times": ["a stretch of the search, which is many r²SCAN relaxations and elastic bands, in our DFT code, 2 runs (127 atoms): 667 to 6,494 s each on 32 vCPUs (AMD EPYC).", "r²SCAN single point, at the higher cutoff and on the finer mesh, in our DFT code, 3 runs (127 atoms): 480 to 552 s each on 16 vCPUs (AMD EPYC).", "r²SCAN relaxation and single point of a cell without the pair, in our DFT code, 3 runs (127 to 128 atoms): 572 to 763 s each on 16 vCPUs (AMD EPYC)."]}